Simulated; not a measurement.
{"formula": "BaSc2O(BO3)2", "space_group": "R32", "property": "relaxed structure and formation energy", "method": {"name": "r²SCAN", "program": "dft", "known_error": "On oxides and halides in our tests, it missed measured formation enthalpies by 0.07 eV per atom and volumes by 1% on average. Its competing phases and elements may have used any of our builds. Put on one zero, their energies agreed within 0.13 meV per atom in nine of ten, but about one magnetic run in fifty ended in another state."}, "notes": ["A learned potential took the relaxation's first steps, and DFT finished it. No distortion of lower symmetry was looked for, except any that an order of spins or orbitals brings, so the crystal may be unstable against one.", "The hull is built from a list of measured and predicted phases of these elements, in the same method. Most of those were relaxed by a learned potential and then loosely by DFT, which in a few left the potential's cell as it was.", "In our tests the cohesive energies of 22 transition metals missed by 0.4 eV per atom on average, and a compound carries its elements' errors in proportion.", "A label such as O1 counts that element's sites, in the structure's order.", "The formation energy is relative to bcc Ba, hcp Sc (ferromagnetic in r²SCAN, unlike the real metal; the moments lower that metal by about 40 meV per Sc atom), α-rhombohedral B and O₂ molecules.", "Our list of phases has no other structure of this formula, so none was compared.", "The gap in r²SCAN is typically 20 to 30% too narrow, by our tests."], "structure": {"cell": {"a": 5.264, "c": 26.595}, "sites": [["Ba", "3a", 0, 0, 0], ["Sc", "6c", 0, 0, 0.4289], ["B", "6c", 0, 0, 0.27], ["O", "3b", 0, 0, 0.5], ["O", "18f", 0.0475, 0.441, 0.9379]], "relaxed_in": "r²SCAN", "before_relaxation": {"source": "a calculated one from the Open Quantum Materials Database", "space_group": "R32", "cell": {"a": 5.257, "c": 25.999}, "sites": [["Ba", "3a", 0, 0, 0], ["Sc", "6c", 0, 0, 0.428], ["B", "6c", 0, 0, 0.2696], ["O", "3b", 0, 0, 0.5], ["O", "18f", 0.0497, 0.4345, 0.9377]]}}, "values": {"formation_energy_eV_per_atom": -3.168, "energy_above_hull_meV_per_atom": 137, "cohesive_energy_eV_per_atom": 6.7, "band_gap_eV": 4.64, "gap_is_direct": true, "least_direct_gap_eV": 4.64, "density_g_per_cm3": 2.82, "volume_Å3_per_atom": 17.72, "magnetic_order": "none", "dimensions_of_bonding": 3, "is_polar": false, "nearest_neighbours_Å": {"B–O": 1.37, "Sc–O": 1.89, "Ba–O": 2.76}, "neighbours": {"Ba": "6 O at 2.76 Å [distorted BaO₆ trigonal prism; 6 more O at 3.49 Å]", "Sc": "4 O (1 at 1.89 and 3 at 2.00 Å) [ScO₄ tetrahedron, angles 102 to 116°]", "B": "3 O at 1.37 Å", "O1": "2 Sc at 1.89 Å (180° apart)", "O2": "1 B at 1.37 Å, 1 Sc at 2.00 Å (B–O–Sc 138°) and 1 Ba at 2.76 Å"}, "shortest_distances_of_other_pairs_Å": {"Sc–Sc": 3.78, "Ba–Sc": 3.96}, "lowest_mixture_of_other_formulas": [{"formula": "Ba2Sc2(B2O5)(BO3)2", "space_group": "C2/c", "share_of_atoms": 0.792, "formation_energy_eV_per_atom": -3.159, "structure_is_from": "the Materials Project"}, {"formula": "Sc2O3", "space_group": "Ia-3", "share_of_atoms": 0.208, "formation_energy_eV_per_atom": -3.857, "structure_is_from": "the Materials Project"}], "energy_above_that_mixture_meV_per_atom": 137}, "notes_on_the_results": {"notes": ["Through its 6 O, Ba shares corners with 6 Sc and 6 B. Through its 4 O, Sc shares corners with 3 Ba, 1 Sc (Sc–O–Sc 180°) and 3 B. Through its 3 O, B shares corners with 3 Ba and 3 Sc.", "No moments survive from a start with parallel spins.", "The band gap is direct, at Γ."]}, "run_times": {"relaxation_and_ground_state": ["The learned potential PET-MAD, first guess at the structure, which DFT may not use (12 atoms): 14 s on 4 vCPUs (AMD EPYC).", "r²SCAN single point, 2 runs (12 atoms): 12 s (49 k-points, spin-polarised) and 18 s (196 k-points) on 4 vCPUs (AMD EPYC).", "r²SCAN relaxation (12 atoms, 49 k-points, 5 steps): 12 s on 4 vCPUs (AMD EPYC).", "r²SCAN single point with band energies, 2 runs (12 atoms, 49 k-points): 8 s (bands at 3 k-points) and 14 s (bands at 35 k-points) on 4 vCPUs (AMD EPYC).", "Together these used 5.2 vCPU-minutes."]}}